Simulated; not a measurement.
{"formula": "Hf2SnF11", "space_group": "Ibam", "property": "refractive index and optical absorption", "method": {"name": "r²SCAN by independent particles, moved to HSE06's gap, without excitons, local fields, phonons or spin–orbit coupling", "program": "dft", "known_error": "We have no test on magnets, and in our tests on 54 other crystals with direct gaps over 1.2 eV, it missed the refractive index measured below the gap by 3% on average."}, "notes": ["The onsets share the error of HSE06's gap. We have no test on such magnets, and in our tests on 44 magnetic insulators of 3d metals HSE06 missed the measured gap by 0.7 eV on average.", "The remaining notes are on the crystal's structure and ground state.", "r²SCAN can choose the wrong magnetic order, or give one to a crystal that really has none."], "caution": "Some of these results are doubtful; see the notes after them.", "values": {"refractive_index_at_long_wavelengths": 1.77, "electronic_permittivity": 3.12, "refractive_index_at_589_nm": 1.21, "refractive_index_at_589_nm_by_polarisation": {"along a": 1.34, "along b": 1.17, "along c": 1.11}, "birefringence_at_long_wavelengths": 0.085, "birefringence_at_589_nm": 0.233, "abbe_number": null, "onset_of_direct_absorption_at_1_per_μm_eV": 1.63, "onset_above_band_gap_eV": 0.05, "onset_of_direct_absorption_at_10_per_μm_eV": 1.63, "direct_absorption_at_589_nm_per_μm": 0, "efficiency_of_an_ideal_solar_cell_0.5_μm_thick_by_direct_absorption_percent": 11.3}, "structure": {"cell": {"a": 7.694, "b": 9.847, "c": 10.485}, "sites": [["Hf", "8j", 0.1373, 0.3186, 0], ["Sn", "4a", 0, 0, 0.25], ["F", "4d", 0.5, 0, 0], ["F", "8j", 0.1278, 0.7187, 0], ["F", "16k", 0.103, 0.1822, 0.1425], ["F", "16k", 0.2296, 0.0732, 0.3662]], "relaxed_in": "r²SCAN", "starting_structure": "a calculated one from the Alexandria database"}, "ground_state": {"method": "r²SCAN", "program": "dft", "energy_above_hull_meV_per_atom": 112, "magnetic_order": "antiferromagnetic"}, "notes_on_the_results": {"notes": ["Every transition is moved up by 0.87 eV, which makes the least direct gap 1.63 eV, as in HSE06. The band gap in HSE06 is 1.58 eV, and without phonons nothing is absorbed between the two.", "The transition across r²SCAN's least direct gap is forbidden or nearly so: its Kane energy 2|p|²/m is under 0.01 eV. No transition at that point up to 3.0 eV higher has a mean Kane energy of 1 eV. But absorption is strong just above that gap, so the transition across the least direct gap doesn't describe the edge.", "Up to 9 eV, the mean ε₂, smoothed by 0.1 eV, has peaks of 5.5 at 1.7 eV, 0.92 at 5.6 eV, 1.3 at 6.8 eV and 1.4 at 7.3 eV.", "The mean index rises by 1.0953 from 656 to 486 nm, for an Abbe number of 0.2, which doesn't count, since the crystal absorbs at or near those wavelengths.", "Sunlight (AM1.5G) offers 26.1 mA/cm² above the band gap of 1.58 eV, of which a film 500 nm thick on a mirror, with no reflection at its front, absorbs 9.7. With only the radiative loss of a perfect absorber with that gap, a film's efficiency would be 11.3%. That is as uncertain as the absorption near the edge.", "The shift exceeds the gap that it corrects, so the strength of the absorption near the edge is uncertain. Where that absorption is strong, the index is uncertain too, even at long wavelengths. In a magnet one shift for all transitions is crude, and those within an ion's own shell, which colour many such crystals, are missing.", "The remaining notes are on the crystal's structure and ground state.", "Where a spin is spread over several atoms, as here, the gap in r²SCAN was typically about half of HSE06's in our tests.", "By the formula's charges, its Sn has a partly filled s shell, so in the real crystal those ions may split into two valences, and have no moments. In our tests the lowest forms of BaBiO₃, SrBiO₃ and BiO₂ had two Bi sites and no moments."]}, "run_times": {"this_property": ["HSE06 single point with band energies (56 atoms, 8 k-points, bands at 2 k-points, spin-polarised): 39 s on 32 vCPUs (AMD EPYC).", "r²SCAN single point with independent-particle optics (56 atoms, 128 k-points, 494 bands, k·p interpolation between the k-points, spin-polarised): 6.3 min on 16 vCPUs (AMD EPYC).", "r²SCAN single point with independent-particle optics (56 atoms, 128 k-points, 1 k-point for the optics, 111 empty bands, spin-polarised): 2.1 min on 16 vCPUs (AMD EPYC).", "Together these used 2.6 vCPU-hours."]}}